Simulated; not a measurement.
{"formula": "CsReO4", "space_group": "Pnma", "property": "dielectric response", "method": {"name": "r²SCAN perturbation theory, at 0 K", "program": "dft", "known_error": "In our tests against measurements, in r²SCAN, electronic permittivities under 5, in transition metals' compounds, were typically 10% off (4 crystals), and static ones under 20 were 4% off (85, mostly measured at room temperature)."}, "notes": ["The indices and the reflectance, at normal incidence, hold well below the gap and above the vibrations, and the polarisability is by Clausius and Mossotti's relation. A single permittivity is a mean over directions, and the single index and the reflectance follow from the mean electronic permittivity. The principal indices are listed lowest first, and the birefringence is their spread.", "Tensors have x along a and y in the plane of a and b, and a Born tensor is that of the atom at its site's listed position, with a row for each direction of the field. An element's sites are numbered in the structure's order.", "The listed frequencies are harmonic, at Γ and transverse, with each degenerate set given once. Stability away from Γ wasn't calculated.", "The values leave out spin–orbit coupling.", "The remaining notes are on the crystal's structure and ground state.", "The gap in r²SCAN is typically 20 to 30% too narrow, by our tests."], "caution": "Some of these results are doubtful; see the notes after them.", "structure": {"cell": {"a": 5.719, "b": 6.04, "c": 14.295}, "sites": [["Cs", "4c", 0.0267, 0.25, 0.1286], ["Re", "4c", 0.4543, 0.25, 0.882], ["O", "4c", 0.1266, 0.25, 0.5187], ["O", "4c", 0.1615, 0.25, 0.9136], ["O", "8d", 0.0134, 0.0163, 0.6836]], "relaxed_in": "r²SCAN", "starting_structure": "a calculated one from the Materials Project"}, "values": {"static_permittivity": 6.03, "electronic_permittivity": 2.61, "ionic_permittivity": 3.43, "refractive_index": 1.61, "principal_refractive_indices": [1.612, 1.612, 1.621], "birefringence": 0.009, "reflectance_below_the_gap": 0.055, "electronic_polarisability_Å3_per_formula_unit": 10.3, "static_permittivity_tensor": [[6.77, 0, 0], [0, 6.03, 0], [0, 0, 5.3]], "electronic_permittivity_tensor": [[2.6, 0, 0], [0, 2.63, 0], [0, 0, 2.6]], "born_charges_e": [{"site": "Cs", "mean": 1.45, "tensor": [[1.43, 0, 0.05], [0, 1.46, 0], [0.07, 0, 1.46]]}, {"site": "Re", "mean": 3.14, "tensor": [[3.1, 0, -0.02], [0, 3.16, 0], [-0.02, 0, 3.16]]}, {"site": "O1", "mean": -1.11, "tensor": [[-1.09, 0, 0.82], [0, -0.58, 0], [0.82, 0, -1.67]]}, {"site": "O2", "mean": -1.17, "tensor": [[-2.15, 0, 0.49], [0, -0.64, 0], [0.4, 0, -0.72]]}, {"site": "O3", "mean": -1.15, "tensor": [[-0.64, 0.31, -0.18], [0.32, -1.7, 0.79], [-0.19, 0.75, -1.11]]}], "infrared_active_frequencies_cm-1": [24, 31, 46, 51, 53, 76, 78, 81, 85, 91, 99, 315, 326, 326, 340, 341, 341, 347, 350, 915, 917, 930, 932, 966, 1001, 1001], "permittivity_that_each_adds": [0.06, 0.84, 0.71, 0.38, 0.01, 0.42, 0.3, 0.04, 0.26, 0.01, 0.03, 0.05, 0.04, 0.03, 0.0, 0.01, 0.0, 0.0, 0.0, 0.08, 0.0, 0.08, 0.07, 0.0, 0.0, 0.0], "other_optical_frequencies_cm-1": [20, 23, 27, 34, 36, 42, 46, 51, 53, 55, 60, 62, 65, 73, 74, 78, 83, 91, 92, 100, 102, 103, 315, 329, 335, 336, 337, 339, 340, 341, 343, 344, 346, 347, 914, 915, 916, 917, 930, 940, 950, 1001, 1001], "highest_polar_longitudinal_frequency_cm-1": 1002}, "ground_state": {"method": "r²SCAN", "program": "dft", "energy_above_hull_meV_per_atom": 0, "magnetic_order": "none"}, "notes_on_the_results": {"notes": ["Of the 3.43 that the ions add to the mean permittivity, 0.84 comes from the vibration at 31 cm⁻¹ (kinetic energy 40% O, 32% Cs and 28% Re), 0.71 from that at 46 cm⁻¹ (61% O and 29% Cs) and 0.42 from that at 76 cm⁻¹ (61% Cs, 22% Re and 18% O). The polar vibrations' mean frequency, weighted by what each adds and taken over inverse squares, is 47 cm⁻¹. That leaves out those under 31 cm⁻¹, which together add only 0.06.", "The lowest optical vibration's kinetic energy is 50% Re, 34% Cs and 16% O, and the highest one's 100% O.", "The lowest vibration at Γ, at 20 cm⁻¹, is too near zero to tell whether the crystal would distort.", "The structure's symmetry forbids piezoelectricity."]}, "run_times": {"this_property": ["r²SCAN DFPT Γ-point phonons, permittivity and Born charges with their ground state (24 atoms, 18 k-points, further k-points of its own for the field's response): 97 s on 4 vCPUs (AMD EPYC 9R45)."]}}